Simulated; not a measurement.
{"material": "amorphous SiO₂/largely crystalline HfO₂ with an oxide layer of 75% P and 25% Nb", "family": "dipole layers between amorphous silica and largely crystalline hafnia", "design": {"dopant": "Nb", "codopant": "P", "share": 75}, "added_cations_1e14_per_cm2": {"Nb": 1.81, "P": 5.44}, "method": "Learned potentials made this structure. NEP89 quenched the two films, and PET-MAD relaxed them, and then, with every mass set to 25 u, melted the middle of the stack at 5000 K, held it at 3200 K for 4.5 ps, cooled it to 1400 K in 9 ps and then to 100 K, and relaxed it. r²SCAN at 500 eV (PAW, Γ point, dipole correction) then relaxed it for up to 12 steps, towards 0.12 eV/Å. Atoms tagged 0 stayed where the potentials put them, and those tagged 2 moved as one body. The undoped stacks' and crystalline oxides' values were calculated beforehand in the DFT code, with the same PAW files. A threshold shift is the vacuum step of a blank, which is the same stack with a layer of HfO₂, less this stack's. Each film's order is measured by the strongest Bragg peak of its outermost 12 cations, which is 1 in a perfect crystal. With only that many atoms, even a glass has a sizeable peak by chance. They are mostly atoms that are held during the melt, so either film can be less ordered nearer the layer. A cell counts only if a chain of bonds to oxygen joins the silica to the hafnia. By our own rule, a bond is within 1.25 times the sum of two covalent radii, or 3.1 Å for Ag, Cd, Hg, Tl, Pb, Bi and Po. This test wasn't applied to the blank's cells, or to those of the check against measurements. In trials with P alone, no chain of bonds joined the silica to the hafnia in 3 of 16 cells. The shift of such a cell is that of two separate faces with the oxide between them, and not of a bonded gate stack.", "check_against_measurements": "This method missed its check: for six elements, differences between mean shifts were 0.32 V off, where 0.25 was allowed and predicting no change gives 0.44. That supports a large change's direction, and not its size. The other quantities are unchecked. No measured shift was compared for Nb. No measured shift was compared for P.", "limits": "There is no silicon channel, gate metal or fixed charge, and the layer was put at the interface by hand. The potentials have no explicit long-range electrostatics. PET-MAD's energies favour large dipoles more than r²SCAN's do, so it probably exaggerates differences between layers. The slab's free faces can set its gap. The melt's height is fixed by an assumed volume for each oxide, which the added thickness mostly repeats.", "zero_of_the_shifts": "The blank only adds HfO₂ to HfO₂, which should shift nothing, yet its vacuum step lies 0.26 ± 0.05 V from that of the stack with no layer, for an unknown cause. So the zero of these shifts is unsure by about that much, and those from the blank were mostly more negative than the measured ones.", "threshold_shift_of_all_cells_V": {"mean": -0.595, "standard_error": 0.086, "cells": 114, "mean_from_the_stack_with_no_layer": -0.318}, "r2SCAN": {"vacuum_step_hafnia_less_silica_eV": 0.272, "slab_gap_eV": 2.766, "highest_filled_state_shares": {"O": 0.96, "Si": 0.0, "Hf": 0.04, "Nb": 0.0, "P": 0.0}, "lowest_empty_state_shares": {"O": 0.33, "Si": 0.0, "Hf": 0.08, "Nb": 0.58, "P": 0.01}, "threshold_shift_V": -1.899, "largest_force_left_eV_per_angstrom": 0.107, "dopants": {"Nb": {"effective_coordination_number": 4.75, "oxygen_bond_angstrom": 1.925, "share_of_its_oxygens_on_Si": 0.0, "share_of_its_oxygens_on_Hf": 0.9}, "P": {"effective_coordination_number": 3.91, "oxygen_bond_angstrom": 1.538, "share_of_its_oxygens_on_Si": 0.09, "share_of_its_oxygens_on_Hf": 0.68}}, "strongest_Bragg_peak_of_the_outermost": {"Hf": 1.0, "Si": 0.57}, "fewest_bonds_to_cut_to_part_the_films": 2, "Si_O_Si_bridges": 47, "oxygens_on_one_Si": 2, "O_O_bonds": 0}, "structure_from_the_learned_potentials": {"cell_angstrom": [10.5, 10.5, 30.0], "elements": "O O O Si O Si Si Si O O O O O O Si O Si Si O O O O O O Si O Si O O Si Si Si O Si O O O Si Si O O O O O O O O Si O O O Si O Si O O O O O O Si O Si O Si O Si O Si O Si O O O O O O O Hf O O O O O O Hf Hf Hf O Hf O Hf O O Hf O O O O O O O O O O Hf O O Hf O O O O Hf O Hf Hf O O O O Hf O Hf O O Hf O O O Hf Hf O O Hf Hf Hf Hf O Hf Hf O O Hf Nb P P Nb O P O O O O O O O O O P O O O O O O P O P O O O", "tags": "1010001111111110011110001100010101011111001110111010111000000010011100001121121121221222111112221212112112221122111122222121122111112122222122211111111111111111111111111111", "positions_angstrom": [[5.706, 7.891, 11.458], [4.009, 0.845, 5.708], [1.074, 1.645, 12.561], [4.506, 9.771, 5.823], [3.148, 3.468, 6.175], [2.521, 4.906, 6.771], [3.204, 5.066, 9.733], [9.078, 2.966, 9.208], [5.389, 10.371, 12.352], [9.59, 5.491, 10.637], [9.048, 2.173, 12.526], [10.31, 9.041, 12.288], [1.671, 5.188, 10.239], [8.431, 7.149, 12.206], [5.206, 1.453, 12.084], [4.399, 2.02, 8.068], [7.486, 9.611, 6.014], [4.004, 2.144, 9.647], [3.704, 1.753, 12.617], [2.666, 1.398, 10.244], [7.733, 9.639, 11.807], [7.993, 0.663, 5.873], [10.472, 0.589, 6.257], [8.596, 8.468, 5.6], [6.194, 9.424, 11.34], [6.906, 5.84, 10.42], [9.773, 7.464, 6.156], [3.448, 8.718, 5.112], [9.188, 4.302, 8.285], [2.407, 1.11, 11.844], [3.411, 1.947, 6.77], [8.19, 5.76, 11.421], [0.634, 7.739, 5.266], [10.48, 2.712, 13.055], [2.069, 1.305, 7.428], [2.301, 9.989, 11.882], [1.97, 7.706, 12.945], [8.913, 8.574, 11.61], [0.344, 4.475, 10.81], [7.88, 2.92, 10.314], [2.666, 6.396, 6.064], [0.243, 10.16, 8.653], [9.111, 8.474, 9.994], [3.81, 3.657, 10.141], [0.453, 4.121, 12.392], [9.349, 5.873, 6.083], [5.95, 9.789, 9.773], [1.316, 8.739, 11.766], [1.151, 8.204, 10.215], [8.902, 1.745, 8.151], [5.281, 1.659, 10.482], [9.834, 4.478, 6.796], [4.144, 6.149, 10.454], [7.767, 2.97, 11.955], [10.493, 3.07, 10.036], [1.863, 9.152, 6.952], [10.144, 7.732, 7.732], [6.03, 9.548, 5.241], [9.42, 3.087, 5.991], [0.948, 4.583, 6.945], [9.185, 1.55, 6.551], [3.348, 5.159, 8.129], [5.608, 6.794, 10.263], [7.209, 9.273, 7.577], [2.166, 7.961, 5.837], [6.462, 7.775, 14.911], [10.448, 8.605, 9.098], [7.876, 4.525, 12.42], [1.078, 0.036, 7.313], [4.611, 9.432, 7.42], [5.838, 8.989, 8.375], [5.655, 7.423, 8.763], [6.418, 2.369, 12.633], [5.679, 9.212, 18.965], [1.671, 4.35, 24.836], [4.324, 2.369, 16.568], [0.503, 7.92, 21.187], [4.11, 0.84, 24.886], [7.742, 10.182, 19.837], [3.245, 4.999, 17.744], [1.706, 2.603, 22.879], [0.501, 0.793, 21.203], [1.67, 0.85, 24.833], [6.923, 7.844, 24.837], [9.001, 8.47, 15.855], [5.548, 4.344, 23.363], [0.3, 4.346, 23.361], [8.216, 6.093, 24.461], [5.765, 4.285, 17.588], [4.778, 0.904, 17.951], [8.565, 3.594, 16.601], [6.49, 2.396, 20.634], [2.702, 4.524, 20.39], [4.113, 4.342, 24.887], [5.548, 0.842, 23.364], [9.361, 0.845, 24.889], [8.039, 3.339, 19.603], [1.708, 9.594, 22.879], [6.615, 1.092, 18.936], [9.364, 4.344, 24.886], [3.296, 10.338, 16.964], [6.098, 6.0, 19.222], [9.679, 2.597, 23.071], [4.755, 2.646, 19.39], [8.17, 1.182, 21.116], [8.214, 9.592, 24.462], [9.684, 9.598, 23.073], [4.431, 2.592, 23.073], [6.575, 8.679, 16.904], [0.45, 9.183, 18.982], [6.958, 6.095, 22.877], [9.682, 6.095, 23.067], [5.712, 7.871, 21.254], [4.542, 4.596, 19.439], [8.32, 8.194, 20.466], [9.8, 2.193, 20.38], [8.213, 2.594, 24.463], [4.433, 9.591, 23.071], [6.959, 9.589, 22.88], [6.922, 4.346, 24.833], [1.672, 7.843, 24.83], [1.354, 5.531, 16.689], [1.709, 6.091, 22.874], [9.937, 10.087, 17.398], [7.994, 6.472, 16.918], [4.433, 6.092, 23.07], [0.297, 0.848, 23.363], [5.957, 10.418, 16.583], [3.356, 0.078, 19.657], [5.781, 4.346, 21.146], [7.136, 6.526, 20.818], [1.567, 9.631, 20.654], [9.364, 7.843, 24.883], [5.571, 0.562, 21.232], [0.3, 7.844, 23.358], [5.551, 7.842, 23.363], [2.964, 6.092, 24.459], [2.963, 2.594, 24.462], [4.113, 7.842, 24.887], [7.632, 4.731, 18.106], [2.964, 9.591, 24.461], [6.956, 2.593, 22.88], [6.92, 0.843, 24.833], [10.041, 7.34, 19.591], [4.632, 9.425, 20.568], [2.306, 10.44, 15.808], [5.235, 6.941, 15.212], [4.206, 4.162, 16.268], [4.856, 7.398, 16.631], [9.878, 2.922, 16.153], [10.054, 6.031, 15.44], [5.348, 5.411, 15.114], [8.658, 5.844, 19.57], [1.023, 9.713, 16.251], [0.882, 5.556, 19.045], [0.199, 4.247, 21.131], [0.944, 2.994, 19.277], [8.201, 9.222, 18.053], [9.867, 1.442, 16.504], [1.244, 4.334, 19.973], [2.127, 1.229, 15.148], [4.098, 7.291, 14.121], [1.988, 7.153, 15.467], [10.173, 3.021, 14.631], [2.617, 4.572, 15.391], [0.492, 3.746, 16.815], [2.649, 7.872, 14.337], [3.149, 8.38, 20.876], [9.318, 7.04, 16.305], [10.372, 7.148, 17.486], [9.397, 0.759, 18.999], [2.869, 9.368, 14.647]]}, "structure_after_r2SCAN": {"cell_angstrom": [10.5, 10.5, 30.0], "elements": "O O O Si O Si Si Si O O O O O O Si O Si Si O O O O O O Si O Si O O Si Si Si O Si O O O Si Si O O O O O O O O Si O O O Si O Si O O O O O O Si O Si O Si O Si O Si O Si O O O O O O O Hf O O O O O O Hf Hf Hf O Hf O Hf O O Hf O O O O O O O O O O Hf O O Hf O O O O Hf O Hf Hf O O O O Hf O Hf O O Hf O O O Hf Hf O O Hf Hf Hf Hf O Hf Hf O O Hf Nb P P Nb O P O O O O O O O O O P O O O O O O P O P O O O", "tags": "1010001111111110011110001100010101011111001110111010111000000010011100001121121121221222111112221212112112221122111122222121122111112122222122211111111111111111111111111111", "positions_angstrom": [[5.727, 7.86, 11.43], [4.009, 0.845, 5.708], [1.063, 1.413, 12.257], [4.506, 9.771, 5.823], [3.148, 3.468, 6.175], [2.521, 4.906, 6.771], [3.208, 5.006, 9.729], [9.078, 2.967, 9.194], [5.448, 10.351, 12.322], [9.637, 5.444, 10.664], [9.054, 2.088, 12.338], [10.409, 8.918, 12.262], [1.682, 5.214, 10.223], [8.477, 7.102, 12.21], [5.246, 1.425, 12.049], [4.399, 2.02, 8.068], [7.486, 9.611, 6.014], [4.019, 2.055, 9.638], [3.721, 1.678, 12.535], [2.801, 1.118, 10.177], [7.785, 9.577, 11.826], [7.993, 0.663, 5.873], [10.472, 0.589, 6.257], [8.596, 8.468, 5.6], [6.249, 9.383, 11.332], [6.974, 5.834, 10.396], [9.773, 7.464, 6.156], [3.448, 8.718, 5.112], [9.188, 4.302, 8.285], [2.492, 0.89, 11.782], [3.411, 1.947, 6.77], [8.232, 5.722, 11.425], [0.634, 7.739, 5.266], [10.538, 2.495, 12.823], [2.069, 1.305, 7.428], [2.432, 9.77, 11.886], [2.033, 7.384, 12.706], [8.974, 8.519, 11.62], [0.391, 4.43, 10.781], [7.859, 2.969, 10.266], [2.666, 6.396, 6.064], [0.243, 10.16, 8.653], [9.142, 8.449, 9.999], [3.631, 3.532, 10.127], [0.547, 3.955, 12.32], [9.349, 5.873, 6.083], [5.984, 9.782, 9.774], [1.393, 8.573, 11.699], [1.196, 8.148, 10.122], [8.902, 1.745, 8.151], [5.35, 1.695, 10.457], [9.834, 4.478, 6.796], [4.234, 6.012, 10.447], [7.77, 2.95, 11.909], [10.518, 3.048, 9.971], [1.863, 9.152, 6.952], [10.144, 7.732, 7.732], [6.03, 9.548, 5.241], [9.42, 3.087, 5.991], [0.948, 4.583, 6.945], [9.185, 1.55, 6.551], [3.348, 5.159, 8.129], [5.65, 6.752, 10.246], [7.209, 9.273, 7.577], [2.166, 7.961, 5.837], [6.561, 7.2, 14.509], [10.462, 8.598, 9.086], [7.903, 4.486, 12.416], [1.078, 0.036, 7.313], [4.611, 9.432, 7.42], [5.838, 8.989, 8.375], [5.655, 7.423, 8.763], [6.441, 2.347, 12.623], [5.803, 8.589, 18.506], [1.888, 3.736, 24.42], [4.5, 1.803, 16.163], [0.721, 7.317, 20.779], [4.327, 0.227, 24.47], [7.938, 9.616, 19.453], [3.407, 4.42, 17.374], [1.923, 1.989, 22.463], [0.69, 0.186, 20.797], [1.887, 0.236, 24.416], [7.14, 7.23, 24.42], [9.154, 7.871, 15.43], [5.764, 3.73, 22.946], [0.516, 3.732, 22.944], [8.433, 5.479, 24.044], [5.9, 3.738, 17.2], [4.94, 0.359, 17.579], [8.639, 3.006, 16.257], [6.68, 1.801, 20.238], [2.901, 3.934, 20.016], [4.33, 3.729, 24.47], [5.764, 0.228, 22.947], [9.577, 0.232, 24.472], [8.21, 2.751, 19.217], [1.925, 8.98, 22.462], [6.799, 0.489, 18.528], [9.58, 3.731, 24.47], [3.32, 9.917, 16.703], [6.31, 5.405, 18.854], [9.896, 1.984, 22.654], [4.941, 2.06, 18.978], [8.372, 0.602, 20.726], [8.431, 8.979, 24.046], [9.901, 8.984, 22.656], [4.648, 1.979, 22.657], [6.696, 8.128, 16.509], [0.647, 8.605, 18.583], [7.174, 5.481, 22.461], [9.899, 5.481, 22.651], [5.948, 7.284, 20.834], [4.725, 4.009, 19.056], [8.533, 7.614, 19.994], [10.0, 1.614, 20.029], [8.43, 1.981, 24.047], [4.649, 8.978, 22.654], [7.176, 8.975, 22.463], [7.139, 3.733, 24.417], [1.889, 7.23, 24.414], [1.52, 4.951, 16.358], [1.925, 5.478, 22.458], [10.106, 9.522, 17.033], [8.153, 5.904, 16.552], [4.65, 5.478, 22.654], [0.513, 0.234, 22.947], [6.03, 9.838, 16.161], [3.521, -0.493, 19.35], [5.961, 3.732, 20.743], [7.367, 5.942, 20.427], [1.78, 9.046, 20.258], [9.581, 7.229, 24.466], [5.808, -0.071, 20.802], [0.516, 7.23, 22.942], [5.768, 7.228, 22.947], [3.18, 5.478, 24.042], [3.179, 1.98, 24.045], [4.329, 7.228, 24.47], [7.781, 4.178, 17.752], [3.181, 8.977, 24.044], [7.173, 1.979, 22.464], [7.136, 0.229, 24.417], [10.262, 6.744, 19.196], [4.822, 8.797, 20.147], [2.455, 9.926, 15.449], [5.351, 6.354, 14.823], [4.359, 3.591, 15.888], [4.963, 6.792, 16.24], [9.991, 2.39, 15.892], [10.203, 5.434, 15.068], [5.475, 4.83, 14.694], [8.878, 5.242, 19.191], [1.148, 9.195, 15.788], [1.096, 4.968, 18.663], [0.393, 3.658, 20.726], [1.179, 2.385, 18.906], [8.323, 8.735, 17.595], [10.022, 0.904, 16.177], [1.452, 3.733, 19.583], [2.318, 0.658, 14.676], [4.181, 6.684, 13.744], [2.117, 6.621, 15.16], [10.355, 2.568, 14.409], [2.73, 3.987, 15.048], [0.559, 3.227, 16.603], [2.798, 7.364, 14.065], [3.356, 7.74, 20.437], [9.474, 6.461, 15.912], [10.526, 6.599, 17.094], [9.603, 0.171, 18.638], [3.192, 8.798, 14.464]]}, "notes_on_the_results": {"note": "This is one small cell. Its step scatters from cell to cell by 0.6 to 1.2 V, depending on the layer, so only the mean of many is a prediction. A state's shares are as the DFT code divides it among the atoms, and another division would give other shares. In 30 of the 114 cells in the mean, cutting 3 bonds or fewer would part the two films. The other 84 have a mean shift of −0.62 ± 0.10 V."}, "run_times": ["melt and quench of 2 cells with the learned potential PET-MAD, 64 runs (172 atoms): 2,128 to 6,033 s each on 4 vCPUs (AMD EPYC, Intel Xeon).", "r²SCAN relaxation, 127 runs (172 atoms): 105 to 955 s each on 16 vCPUs (AMD EPYC, Intel Xeon).", "HSE06 single point, 3 runs (172 atoms): 422 to 523 s each on 16 vCPUs (AMD EPYC, Intel Xeon)."]}